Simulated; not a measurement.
{"formula": "AgCl", "space_group": "Fm-3m", "property": "sound speeds, the Debye temperature, and rough estimates of the thermal conductivity", "method": {"name": "Christoffel's equation for sound, starting from the crystal as relaxed in MS2", "program": "VASP 6.6.1", "run_in": "MS2", "by_quantity": ["Debye temperature, longitudinal speed of sound, transverse speed of sound: MS2, from the elastic constants"], "in_general": "The elastic constants, from strained cells in the ground state's own method, give the speeds and the Debye temperature. Cahill's model gives the conductivity of a glass, and Slack's formula a rough one for the crystal, with no scattering calculated and the anharmonicity guessed from Poisson's ratio. In our test on 51 measured crystals, with r²SCAN's elastic constants, Slack's was typically off by a factor of 2.6, either way. The ground state's own program gives the stresses. Our own scripts fit the elastic constants to them, and apply the published formulas."}, "caution": "Some of these results are doubtful; see the notes after them.", "structure": {"cell": {"a": 5.536}, "sites": [["Ag", "4a", 0, 0, 0], ["Cl", "4b", 0.5, 0.5, 0.5]], "relaxed_in": "MS2", "starting_structure": "a measured one from the Crystallography Open Database"}, "values": {"longitudinal_sound_speed_of_a_polycrystal_in_km/s": 3.23, "shear_sound_speed_of_a_polycrystal_in_km/s": 1.13, "Debye_mean_of_the_sound_speeds_in_km/s": 1.25, "highest_sound_speed_in_any_direction_in_km/s": 3.46, "lowest_sound_speed_in_any_direction_in_km/s": 0.89, "acoustic_impedance_of_a_polycrystal_in_MRayl": 18.1, "Debye_temperature_from_the_elastic_constants_in_K": 135, "least_lattice_thermal_conductivity_at_300_K_by_Cahill's_model_in_W/(m_K)": 0.38, "lattice_thermal_conductivity_at_300_K_by_Slack's_formula_in_W/(m_K)": 0.3}, "notes_on_the_results": {"notes": ["Sound, from the elastic constants by VASP's MS2: in a polycrystal 3.23 km/s lengthwise and 1.13 in shear, from a bulk modulus of 49.2 GPa, a shear modulus of 7.1 GPa and a density of 5.61 g/cm³. Its acoustic impedance is 18.1 MRayl.", "The three waves' speeds in km/s are 3.46, 0.89 and 0.89 along a. Over all directions they range from 0.89 to 3.46.", "Debye temperature: 135 K, from a mean speed of 1.25 km/s, which is over the single crystal's directions and weights the slowest waves most.", "Cahill's model gives 0.38 W/(m K) at 300 K for the conductivity that its lattice would have as a glass, which is roughly the least that it could have.", "Slack's formula gives 0.31 W/(m K) at 300 K, for 2 atoms in the primitive cell and a Grüneisen parameter of 3.03, which is only guessed from Poisson's ratio, 0.43. No scattering of phonons was calculated. That is under the value for a glass, so one of the two estimates has failed here."]}, "run_times": {"this_calculation": ["The learned potential PET-OMat, finite-difference Hessian to precondition DFT's relaxation, 2 runs (2 atoms): 1 s each on 4 vCPUs (AMD EPYC).", "VASP, MS2 relaxation in a fixed cell for the elastic constants, 2 runs (2 atoms, 432 k-points, 1 step): 35 to 37 s each on 4 vCPUs (AMD EPYC).", "Together these used 4.9 vCPU-minutes."]}}